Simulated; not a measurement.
{"formula": "AlSnSe", "space_group": "R-3m", "property": "electric field gradients and quadrupole couplings", "method": {"name": "r²SCAN+rVV10", "program": "dft", "known_error": "In our tests on 74 crystals, 83 quadrupole couplings of various elements lay typically 10% from the measured ones, and within 25% four times in five, though small ones can be far off."}, "notes": ["The gradients are for atoms at rest. Vzz is the tensor's principal value of largest size. A coupling is the size of eQVzz/h, for the isotope's tabulated quadrupole moment Q (Stone, IAEA, INDC(NDS)-0833, 2021).", "Spin–orbit coupling is left out, which can move the gradients at and beside Sn. In our tests it moved some heavy elements' by next to nothing, and Bi's in Bi₂Se₃ by over half."], "caution": "Some of these results are doubtful; see the notes after them.", "structure": {"cell": {"a": 4.075, "c": 35.16}, "sites": [["Al", "6c", 0, 0, 0.2602], ["Sn", "6c", 0, 0, 0.1855], ["Se", "6c", 0, 0, 0.3795]], "relaxed_in": "r²SCAN+rVV10", "starting_structure": "a guess, made by putting other elements into a structure that a learned potential had relaxed, and scaling its cell"}, "values": {"sites": {"Al": {"Vzz_1e21_V_per_m2": -2.02, "asymmetry": 0.0, "Vzz_axis": "along c (towards a neighbouring Sn)", "isotope": "27Al", "quadrupole_coupling_size_MHz": 7.16, "highest_NQR_line_MHz": 2.15}, "Sn": {"Vzz_1e21_V_per_m2": -3.1, "asymmetry": 0.0}, "Se": {"Vzz_1e21_V_per_m2": -20.9, "asymmetry": 0.0}}}, "ground_state": {"method": "r²SCAN+rVV10", "program": "dft", "energy_above_hull_meV_per_atom": 169, "magnetic_order": "none"}, "notes_on_the_results": {"notes": ["By Löwdin's projections, Al's p orbital along the axis of Vzz holds 0.65 electrons, and the two across it 0.49 each on average. These counts move charge from anions to cations, so they compare only between sites with like neighbours, and to about 0.03 electron. In our tests an imbalance of under 0.2 electron followed the gradient poorly.", "At Sn and Se, a coarser mesh of k-points may change the gradient by up to a quarter, or by 0.04 × 10²¹ V/m² where it is small.", "The remaining notes are on the crystal's structure and ground state.", "The crystal's relaxation moved far from the starting structure."]}, "run_times": {"this_property": ["r²SCAN+rVV10 single point with electric field gradients, 2 runs (6 atoms): 9 s (1,250 k-points) and 10 s (2,646 k-points) on 16 vCPUs (AMD EPYC).", "r²SCAN+rVV10 single point (6 atoms, 675 k-points): 23 s on 4 vCPUs (AMD EPYC).", "Together these used 6.6 vCPU-minutes."]}}